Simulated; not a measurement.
{"formula": "Tl2Co(H2P2O7)2·2H2O", "space_group": "P-1", "property": "band gap and magnetic moments under pressure", "method": {"name": "r²SCAN+U (U = 2.3 eV on Co), from cells of slightly less and more volume with the shape and atoms relaxed, at 0 K", "program": "dft", "known_error": "In our tests of r²SCAN on nine mostly stiff crystals without moments, the gap's dE/d ln V was on average 1.0 eV from the measured one and its dE/dP 7 meV per GPa, though a soft crystal's error per GPa can be many times that, and those tests say nothing of a magnet's slopes."}, "notes": ["The slopes leave out spin–orbit coupling, which can change them.", "The remaining notes are on the crystal's structure and ground state.", "In our tests on oxides, the gap in r²SCAN with a U missed measured ones by 0.5 eV on average, and was about as often too wide as too narrow.", "r²SCAN+U can choose the wrong magnetic order, or give one to a crystal that really has none."], "caution": "Some of these results are doubtful; see the notes after them.", "structure": {"cell": {"a": 6.944, "b": 7.432, "c": 7.662, "alpha": 80.66, "beta": 72.16, "gamma": 84.79}, "sites": [["Tl", "2i", 0.3929, 0.7733, 0.1981], ["Co", "1a", 0, 0, 0], ["H", "2i", 0.1226, 0.1844, 0.6484], ["H", "2i", 0.1103, 0.3205, 0.7906], ["H", "2i", 0.2359, 0.4568, 0.0374], ["H", "2i", 0.4381, 0.234, 0.4196], ["P", "2i", 0.1634, 0.228, 0.2615], ["P", "2i", 0.2511, 0.6929, 0.7448], ["O", "2i", 0.0516, 0.2113, 0.7742], ["O", "2i", 0.0753, 0.738, 0.6444], ["O", "2i", 0.194, 0.1054, 0.1158], ["O", "2i", 0.2475, 0.1573, 0.4193], ["O", "2i", 0.2505, 0.4192, 0.1682], ["O", "2i", 0.226, 0.4991, 0.8429], ["O", "2i", 0.2451, 0.8347, 0.866], ["O", "2i", 0.4395, 0.7063, 0.5701]], "relaxed_in": "r²SCAN+U (U = 2.3 eV on Co)", "starting_structure": "a calculated one from the Materials Project"}, "values": {"gap_slope_with_pressure_meV_per_GPa": -13.1, "gap_slope_with_log_volume_eV": 0.3, "least_direct_gap_slope_with_log_volume_eV": 0.3, "log_moment_slope_with_log_volume": -0.01, "hydrostatic_bulk_modulus_GPa": 22.7}, "ground_state": {"method": "r²SCAN+U", "program": "dft", "energy_above_hull_meV_per_atom": 0, "band_gap_eV": 3.98, "band_gap_with_spin_orbit_eV": 3.96, "magnetic_order": "ferromagnetic", "kind_of_order_is_decided_in_this_method": false}, "notes_on_the_results": {"notes": ["With 2% less and more volume (steps of 0.02 in ln V), and the shape and atoms relaxed, in the same magnetic order, the pressure changes by +0.48 and −0.43 GPa, which is a bulk modulus of 22.7 GPa. Each 1% of volume changes a by 0.29%, b by 0.35% and c by 0.19%, and the angles too.", "The r²SCAN+U gap changes by −7 meV when squeezed and by +5 meV when stretched, so dE/d ln V is 0.30 eV and dE/dP is −13.1 meV per GPa.", "The gap stays direct, so the least direct gap has nearly the same slope.", "The integral of the spin density's size, which is 0.10 μB per atom, changes by +0.01% when squeezed and by −0.01% when stretched, so d ln m/d ln V is −0.01. The net moment doesn't change.", "A slope of under 1 eV in the volume is within the method's error, so even its sign is unsure.", "The remaining notes are on the crystal's structure and ground state.", "The magnetic order is undecided, since the lowest states are too close to rank with confidence."]}, "run_times": {"this_property": ["r²SCAN+U relaxation in a fixed cell, 11 runs (31 atoms, 120 k-points, spin-polarised): from 52 s (1 step) to 4.8 min (10 steps) on 16 vCPUs (AMD EPYC), summing to 38 min.", "r²SCAN+U single point with band energies, 3 runs (31 atoms, 120 k-points, bands at 70 k-points, spin-polarised): 61 to 78 s each on 16 vCPUs (AMD EPYC), summing to 3.6 min.", "Together these used 11 vCPU-hours."]}}